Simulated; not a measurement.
{"conductor": "WC (WC type)", "space_group": "P-6m2 (187)", "shape": "a free-standing (0001) film with both faces ending in W", "atoms_in_the_bare_cut's_repeat": "W5C4", "cover_on_the_upper_face": "O", "nominal_thickness_nm_at_r²SCAN's_lattice": 1.28, "series": ["The (0001) films of WC (WC type) with both faces ending in W, with O on the upper face", "Covers on the 1.28 nm (0001) film of WC (WC type) with both faces ending in W"], "about": "The ballistic conductance counts the channels that are open along the current, with the atoms at rest. It's the most that this perfect periodic structure could pass, with ideal contacts, and isn't a resistivity: a real line conducts far less once it's longer than a mean free path, and roughness can scatter its surface's states most.", "method": "Plane-wave PAW DFT in VASP, in r²SCAN, PBEsol, RPBE and PBEsol+SOC, at 450 eV, with the datasets C, O and W_sv, about 13 Å of vacuum and no dipole correction. The structure is r²SCAN's, and in PBEsol and RPBE it's scaled evenly to that method's own bulk volume, without being relaxed again. PBEsol+SOC adds spin–orbit coupling to PBEsol's converged potential, without further self-consistency. The self-consistent run, which gives the work function, has a Gaussian smearing of 0.06 eV, and k-points that span 60 Å or more. In its fixed potential we took the bands and their slopes at 540 k-points in r²SCAN, on a mesh that is 2 times as fine near the Fermi level. Our own script then continued each level linearly across its cell of that mesh, found the chemical potential at 300 K, and averaged the number of open channels over the electrons' energies. The bulk's values are calculated likewise, along the same direction. The nominal thickness is that of a layer that holds the conductor's atoms at the bulk's mean volume for an atom. The adsorption energy is over the bare film and half of a molecule of O2, at 0 K and with no zero-point energy, so a negative one binds. 1 fΩ m² is 10⁻¹⁵ Ω m², and one quantum is 77.5 µS.", "structure_found_by": "It's a flat cut through the crystal. It keeps r²SCAN's bulk lattice along its plane, in the shortest repeat. PBEsol relaxed all its atoms, both as cut and from a shaken start with no symmetry. The shaken one ended no lower, to within 5 meV, so r²SCAN then relaxed the other. Longer repeats and other packings weren't searched, so it needn't be the lowest form, and a real film might reconstruct or break up. One O atom in each 2 of those repeats was then set on the upper face at 6 places in turn, and the whole film was shaken and relaxed in PBEsol. Those ended up to 0.91 eV apart, and r²SCAN relaxed the lowest, in any symmetry that it nearly had and that cost it no energy. Other coverages, other orders and starts beneath the face weren't tried. The cover has one atom in every 2 repeats of the bare film, or 6.8 per nm². It's perfectly ordered, so it changes the bands but scatters nothing. Its atoms lie 2.9 Å apart, in rows that are 5.1 Å apart and run at 60° to [11-20] and 30° to [1-100]. r²SCAN's relaxation has 0.1 eV of smearing, and k-points that span 40 Å or more. With those it also tried a start with parallel moments and one with mixed signs. No moment of 0.1 μB stayed that lowers the cell by 3 meV, so the final runs start with no spin.", "tests": "Our sums gave free electrons' exact conductance within 1% in one, two and three dimensions, but they can miscount at a node or a small gap, usually upwards, unless the mesh there is very fine. Several metals' bulk conductances are within about 1% of those that a second code, our DFT code, gave by another method, and CoSi's and CuAl2's within 3%. A finer mesh moved most tested bulks' by at most about 1%. In seven films, of Cu, Ru, Mo, NiAl, MoP, CoSi and NbAs, a cutoff of 600 eV, 5 Å more vacuum, denser k-points or a finer mesh for the bands moved r²SCAN's conductance by at most 1.1%, its excess energy by 0.4% and its work function by 0.03 eV (0.7%). ", "lab_check": "The conductance hasn't been checked against measurements. The work functions missed our check, on 24 clean faces of ten elements, in films of 1.5 nm or more, against Derry, Kern and Worth's recommended values (as arXiv:1902.07811 quotes them). On average r²SCAN's were 0.28 eV (5.9%) off, PBEsol's 0.20 eV (4.2%) and RPBE's 0.41 eV (8.7%), mostly too low, where our mark was 5%. Their changes between faces were 38 to 43% off, against a mark of 35%, though about 89% had the right sign.", "results": {"r²SCAN": {"ballistic_conductance_along": {"[11-20]": {"in_quanta_of_2e2_over_h_per_nm_of_width": 5.96, "per_area_of_the_cross_section_per_fOhm_m2": 0.361, "the_bulk's_per_fOhm_m2": 0.264, "over_the_bulk's": 1.37, "over_the_bare_film's": 0.916, "quanta_with_the_chemical_potential_shifted_by_eV": {"-0.2": 5.87, "-0.1": 5.89, "+0.1": 5.33, "+0.2": 4.81}, "conductivity_over_the_bulk's_if_all_states_had_one_lifetime": 1.32}, "[1-100]": {"in_quanta_of_2e2_over_h_per_nm_of_width": 5.69, "per_area_of_the_cross_section_per_fOhm_m2": 0.345, "the_bulk's_per_fOhm_m2": 0.264, "over_the_bulk's": 1.31, "over_the_bare_film's": 0.876, "quanta_with_the_chemical_potential_shifted_by_eV": {"-0.2": 5.68, "-0.1": 5.59, "+0.1": 5.32, "+0.2": 4.89}, "conductivity_over_the_bulk's_if_all_states_had_one_lifetime": 1.28}}, "density_of_states_at_the_chemical_potential_per_eV_and_atom_of_the_conductor": 0.174, "the_bulk's_density_of_states": 0.135, "mean_of_the_two_faces'_work_functions_eV": 5.29, "adsorption_energy_eV_per_atom": -4.8}, "PBEsol": {"lengths_scaled_by": 0.9952, "ballistic_conductance_along": {"[11-20]": {"in_quanta_of_2e2_over_h_per_nm_of_width": 6.32, "per_area_of_the_cross_section_per_fOhm_m2": 0.385, "the_bulk's_per_fOhm_m2": 0.303, "over_the_bulk's": 1.27, "over_the_bare_film's": 0.903, "quanta_with_the_chemical_potential_shifted_by_eV": {"-0.2": 6.42, "-0.1": 6.57, "+0.1": 5.66, "+0.2": 5.8}, "conductivity_over_the_bulk's_if_all_states_had_one_lifetime": 1.26}, "[1-100]": {"in_quanta_of_2e2_over_h_per_nm_of_width": 6.16, "per_area_of_the_cross_section_per_fOhm_m2": 0.375, "the_bulk's_per_fOhm_m2": 0.303, "over_the_bulk's": 1.24, "over_the_bare_film's": 0.882, "quanta_with_the_chemical_potential_shifted_by_eV": {"-0.2": 6.18, "-0.1": 6.21, "+0.1": 5.74, "+0.2": 5.89}, "conductivity_over_the_bulk's_if_all_states_had_one_lifetime": 1.24}}, "density_of_states_at_the_chemical_potential_per_eV_and_atom_of_the_conductor": 0.181, "the_bulk's_density_of_states": 0.15, "mean_of_the_two_faces'_work_functions_eV": 5.23, "adsorption_energy_eV_per_atom": -4.82}, "RPBE": {"lengths_scaled_by": 1.0065, "ballistic_conductance_along": {"[11-20]": {"in_quanta_of_2e2_over_h_per_nm_of_width": 6.07, "per_area_of_the_cross_section_per_fOhm_m2": 0.366, "the_bulk's_per_fOhm_m2": 0.275, "over_the_bulk's": 1.33, "over_the_bare_film's": 0.912, "quanta_with_the_chemical_potential_shifted_by_eV": {"-0.2": 6.11, "-0.1": 6.15, "+0.1": 5.39, "+0.2": 5.23}, "conductivity_over_the_bulk's_if_all_states_had_one_lifetime": 1.31}, "[1-100]": {"in_quanta_of_2e2_over_h_per_nm_of_width": 5.87, "per_area_of_the_cross_section_per_fOhm_m2": 0.354, "the_bulk's_per_fOhm_m2": 0.275, "over_the_bulk's": 1.29, "over_the_bare_film's": 0.882, "quanta_with_the_chemical_potential_shifted_by_eV": {"-0.2": 5.9, "-0.1": 5.81, "+0.1": 5.44, "+0.2": 5.32}, "conductivity_over_the_bulk's_if_all_states_had_one_lifetime": 1.28}}, "density_of_states_at_the_chemical_potential_per_eV_and_atom_of_the_conductor": 0.188, "the_bulk's_density_of_states": 0.151, "mean_of_the_two_faces'_work_functions_eV": 5.04, "adsorption_energy_eV_per_atom": -4.25}, "PBEsol+SOC": {"lengths_scaled_by": 0.9952, "ballistic_conductance_along": {"[11-20]": {"in_quanta_of_2e2_over_h_per_nm_of_width": 6.12, "per_area_of_the_cross_section_per_fOhm_m2": 0.373, "the_bulk's_per_fOhm_m2": 0.298, "over_the_bulk's": 1.25, "over_the_bare_film's": 0.869, "quanta_with_the_chemical_potential_shifted_by_eV": {"-0.2": 6.16, "-0.1": 6.2, "+0.1": 5.68, "+0.2": 5.92}, "conductivity_over_the_bulk's_if_all_states_had_one_lifetime": 1.24}, "[1-100]": {"in_quanta_of_2e2_over_h_per_nm_of_width": 6.06, "per_area_of_the_cross_section_per_fOhm_m2": 0.369, "the_bulk's_per_fOhm_m2": 0.298, "over_the_bulk's": 1.24, "over_the_bare_film's": 0.86, "quanta_with_the_chemical_potential_shifted_by_eV": {"-0.2": 6.18, "-0.1": 6.01, "+0.1": 5.81, "+0.2": 6.16}, "conductivity_over_the_bulk's_if_all_states_had_one_lifetime": 1.24}}, "density_of_states_at_the_chemical_potential_per_eV_and_atom_of_the_conductor": 0.185, "the_bulk's_density_of_states": 0.156}}, "agreement_on_the_conductance_per_area": {"[11-20]": {"range_across_methods_as_percent_of_their_mean": 6, "it_is": "above the bulk's in every method"}, "[1-100]": {"range_across_methods_as_percent_of_their_mean": 8, "it_is": "above the bulk's in every method"}}, "inside_the_film": {"about": "In r²SCAN. The shares of the conductance along [11-20] weigh each state by its projections on the atoms' spheres, which favour d orbitals.", "layers": 9, "spacings_of_the_top_layers_in_the_bulk_and_here_A": [[1.42, 1.38], [1.42, 1.435], [1.42, 1.417]], "the_cover": {"atoms_per_nm2": 6.8, "height_over_the_conductor's_highest_atom_A": 1.2, "bonds_within_1.25_times_its_shortest_A": {"W": [2.04, 2.08, 2.08]}, "percent_of_the_conductance": 2.0}, "percent_of_the_conductance_by_layer_from_the_top": [["W2", 23.4], ["C2", 2.0], ["W2", 12.0], ["C2", 0.8], ["W2", 11.9], ["C2", 0.9], ["W2", 12.5], ["C2", 3.3], ["W2", 31.2]]}, "structure_in_r²SCAN": {"repeat_A": [[4.3746, 2.5256, 0.0], [-1.4582, 2.5256, 0.0]], "currents'_directions": {"[11-20]": [1.0, 0.0, 0.0], "[1-100]": [0.0, -1.0, 0.0]}, "atoms_A": [["W", -0.01, -0.05, 7.574], ["C", 1.448, 0.792, 8.93], ["W", -0.011, -0.05, 10.372], ["C", 1.447, 0.792, 11.79], ["W", -0.01, -0.05, 13.213], ["C", 1.45, 0.793, 14.633], ["W", -0.004, -0.047, 16.047], ["C", 1.452, 0.794, 17.497], ["W", -0.009, -0.049, 18.875], ["W", 1.448, 2.476, 7.574], ["C", 2.906, 3.317, 8.93], ["W", 1.448, 2.476, 10.372], ["C", 2.906, 3.317, 11.789], ["W", 1.448, 2.476, 13.214], ["C", 2.906, 3.317, 14.639], ["W", 1.443, 2.473, 16.058], ["C", 2.911, 3.321, 17.479], ["W", 1.451, 2.477, 18.861], ["O", 2.87, 3.297, 20.073]]}, "run_times": ["r²SCAN relaxation of a bulk crystal, in VASP, 4 runs (1 to 2 atoms): 13 to 41 s each on 16 vCPUs (AMD EPYC, Intel Xeon).", "r²SCAN bands of a bulk crystal, in VASP (2 atoms): 1,062 s on 16 vCPUs (AMD EPYC).", "PBEsol relaxation of a bulk crystal, in VASP, 4 runs (1 to 2 atoms): 5 to 50 s each on 16 vCPUs (AMD EPYC, Intel Xeon).", "PBEsol bands of a bulk crystal, in VASP (2 atoms): 257 s on 16 vCPUs (AMD EPYC).", "RPBE relaxation of a bulk crystal, in VASP, 4 runs (1 to 2 atoms): 10 to 38 s each on 16 vCPUs (AMD EPYC, Intel Xeon).", "RPBE bands of a bulk crystal, in VASP (2 atoms): 310 s on 16 vCPUs (AMD EPYC).", "PBEsol bands with spin–orbit coupling of a bulk crystal, in VASP (2 atoms): 1,563 s on 16 vCPUs (AMD EPYC).", "PBEsol relaxation of a film, in VASP, 9 runs (9 to 19 atoms): 82 to 2,652 s each on 16 vCPUs (AMD EPYC, Intel Xeon).", "r²SCAN relaxation of a film, in VASP, 2 runs (9 to 19 atoms): 283 to 1,814 s each on 16 vCPUs (AMD EPYC, Intel Xeon).", "r²SCAN single point of a film, in VASP, 5 runs (9 to 19 atoms): 156 to 2,698 s each on 16 vCPUs (Intel Xeon).", "r²SCAN bands of a film, in VASP, 2 runs (9 to 19 atoms): 975 to 12,786 s each on 16 vCPUs (Intel Xeon).", "r²SCAN single point of a bulk crystal, in VASP, 2 runs (1 to 2 atoms): 15 to 33 s each on 16 vCPUs (AMD EPYC, Intel Xeon).", "PBEsol bands of a film, in VASP, 2 runs (9 to 19 atoms): 546 to 3,452 s each on 16 vCPUs (Intel Xeon).", "PBEsol single point of a bulk crystal, in VASP, 2 runs (1 to 2 atoms): 16 to 19 s each on 16 vCPUs (AMD EPYC, Intel Xeon).", "RPBE bands of a film, in VASP, 2 runs (9 to 19 atoms): 549 to 3,380 s each on 16 vCPUs (AMD EPYC, Intel Xeon).", "RPBE single point of a bulk crystal, in VASP, 2 runs (1 to 2 atoms): 11 to 18 s each on 16 vCPUs (AMD EPYC, Intel Xeon).", "PBEsol bands with spin–orbit coupling of a film, in VASP, 2 runs (9 to 19 atoms): 3,380 to 23,019 s each on 16 vCPUs (AMD EPYC).", "PBEsol relaxation of a film, in VASP, which ended unfinished (19 atoms): 3,047 s on 16 vCPUs (AMD EPYC).", "r²SCAN relaxation of a molecule, in VASP, 2 runs (2 atoms): 24 to 63 s each on 16 vCPUs (AMD EPYC).", "r²SCAN single point of a molecule, in VASP (2 atoms): 34 s on 16 vCPUs (AMD EPYC).", "PBEsol single point of a film, in VASP (9 atoms): 171 s on 16 vCPUs (Intel Xeon).", "PBEsol relaxation of a molecule, in VASP, 2 runs (2 atoms): 14 to 30 s each on 16 vCPUs (AMD EPYC).", "PBEsol single point of a molecule, in VASP (2 atoms): 14 s on 16 vCPUs (AMD EPYC).", "RPBE single point of a film, in VASP (9 atoms): 143 s on 16 vCPUs (AMD EPYC).", "RPBE relaxation of a molecule, in VASP, 2 runs (2 atoms): 17 to 28 s each on 16 vCPUs (AMD EPYC).", "RPBE single point of a molecule, in VASP (2 atoms): 13 s on 16 vCPUs (AMD EPYC)."]}